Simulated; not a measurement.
{"formula": "Sr2ZnAl2", "space_group": "C2/m", "property": "relaxed structure and formation energy", "method": {"name": "r²SCAN", "program": "dft", "known_error": "On alloys and other crystals with few anions or none in our tests, it missed measured formation enthalpies by 0.05 eV per atom and volumes by 1.5% on average. Its competing phases and elements may have used any of our builds. Put on one zero, their energies agreed within 0.13 meV per atom in nine of ten, but about one magnetic run in fifty ended in another state."}, "notes": ["A learned potential took the relaxation's first steps, and DFT finished it. No distortion of lower symmetry was looked for, except any that an order of spins or orbitals brings, so the crystal may be unstable against one.", "The hull is built from a list of measured and predicted phases of these elements, in the same method. Most of those were relaxed by a learned potential and then loosely by DFT, which in a few left the potential's cell as it was.", "The states at the Fermi level are averaged over about 0.1 eV.", "A label such as Sr1 counts that element's sites, in the structure's order.", "The formation energy is relative to fcc Sr (ferromagnetic in r²SCAN, unlike the real metal; the moments lower that metal by about 8 meV per Sr atom), hcp Zn and fcc Al.", "Our list of phases has no other structure of this formula, so none was compared."], "values": {"formation_energy_eV_per_atom": -0.226, "energy_above_hull_meV_per_atom": 51, "cohesive_energy_eV_per_atom": 2.68, "band_gap_eV": 0.0, "states_at_fermi_level_per_eV_per_atom": 0.58, "unenhanced_sommerfeld_coefficient_mJ_per_K2_per_mol_of_atoms": 1.37, "density_g_per_cm3": 3.55, "volume_Å3_per_atom": 27.59, "magnetic_order": "none", "dimensions_of_bonding": 3, "is_polar": false, "nearest_neighbours_Å": {"Al–Al": 2.62, "Zn–Al": 2.67, "Sr–Al": 3.28, "Sr–Zn": 3.29}, "neighbours": {"Sr1": "6 Al at 3.28 to 3.50 Å, 2 Zn at 3.63 Å and 6 Sr at 3.94 to 4.10 Å", "Sr2": "4 Zn (2 at 3.29 and 2 at 3.37 Å), 7 Al at 3.30 to 3.61 Å and 4 Sr (2 at 4.00, 1 at 4.03 and 1 at 4.10 Å)", "Zn": "4 Al (1 at 2.67, 2 at 2.77 and 1 at 2.92 Å) and 6 Sr (2 at 3.29, 2 at 3.37 and 2 at 3.63 Å)", "Al1": "1 Al at 2.76 Å, 3 Zn (2 at 2.77 and 1 at 2.92 Å) and 6 Sr at 3.30 to 3.61 Å", "Al2": "1 Al at 2.62 Å, 1 Zn at 2.67 Å (Al–Al–Zn 129°) and 7 Sr at 3.28 to 3.50 Å"}, "lowest_mixture_of_other_formulas": [{"formula": "Sr4Al5", "space_group": "P6_3/mmc", "share_of_atoms": 0.5, "formation_energy_eV_per_atom": -0.282, "structure_is_by_analogy": true}, {"formula": "Sr2Zn2Al", "space_group": "Immm", "share_of_atoms": 0.389, "formation_energy_eV_per_atom": -0.257, "structure_is_from": "Alexandria"}, {"formula": "SrZn2Al2", "space_group": "I4/mmm", "share_of_atoms": 0.111, "formation_energy_eV_per_atom": -0.329, "structure_is_by_analogy": true}], "energy_above_that_mixture_meV_per_atom": 51}, "structure": {"cell": {"a": 11.146, "b": 4.85, "c": 11.537, "beta": 117.79}, "sites": [["Sr", "4i", 0.0892, 0, 0.3873], ["Sr", "4i", 0.3167, 0, 0.8338], ["Zn", "4i", 0.3719, 0, 0.1466], ["Al", "4i", 0.0881, 0, 0.9469], ["Al", "4i", 0.3911, 0, 0.3861]], "relaxed_in": "r²SCAN", "before_relaxation": {"source": "a calculated one from the Alexandria database", "space_group": "C2/m", "cell": {"a": 11.221, "b": 4.856, "c": 11.579, "beta": 118.15}, "sites": [["Sr", "4i", 0.0894, 0, 0.3887], ["Sr", "4i", 0.3165, 0, 0.8325], ["Zn", "4i", 0.372, 0, 0.1458], ["Al", "4i", 0.0872, 0, 0.9462], ["Al", "4i", 0.3889, 0, 0.386]]}}, "notes_on_the_results": {"notes": ["No moments survive from a start with parallel spins."]}, "run_times": {"relaxation_and_ground_state": ["The learned potential PET-MAD, first guess at the structure, which DFT may not use (10 atoms): 10 s on 4 vCPUs (AMD EPYC).", "r²SCAN single point, 2 runs (10 atoms): 11 s (128 k-points, light settings) and 20 s (40 k-points, spin-polarised) on 4 vCPUs (AMD EPYC).", "r²SCAN single point, 2 runs (10 atoms): 5 s (128 k-points, spin-polarised, light settings) and 7 s (400 k-points) on 16 vCPUs (AMD EPYC).", "r²SCAN relaxation (10 atoms, 192 k-points, 5 steps): 11 s on 16 vCPUs (AMD EPYC).", "r²SCAN single point with band energies (10 atoms, 192 k-points, bands at 272 k-points): 10 s on 16 vCPUs (AMD EPYC).", "Together these used 12 vCPU-minutes."]}}